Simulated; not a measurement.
{"formula": "CaAgAl4", "space_group": "C2/m", "property": "electric field gradients and quadrupole couplings", "method": {"name": "r²SCAN", "program": "dft", "known_error": "In our tests on 74 crystals, 83 quadrupole couplings of various elements lay typically 10% from the measured ones, and within 25% four times in five, though small ones can be far off."}, "notes": ["The gradients are for atoms at rest. Vzz is the tensor's principal value of largest size. A coupling is the size of eQVzz/h, for the isotope's tabulated quadrupole moment Q (Stone, IAEA, INDC(NDS)-0833, 2021). A site's number counts its element's sites in the structure's order."], "caution": "Some of these results are doubtful; see the notes after them.", "values": {"sites": {"Ca": {"Vzz_1e21_V_per_m2": -1.12, "asymmetry": 0.4, "isotope": "43Ca", "quadrupole_coupling_size_MHz": 1.11, "highest_NQR_line_MHz": 0.233}, "Ag": {"Vzz_1e21_V_per_m2": -3.43, "asymmetry": 0.14}, "Al1": {"Vzz_1e21_V_per_m2": -1.7, "asymmetry": 0.65, "Vzz_axis": "at 38° to its shortest bond (to Ag)", "isotope": "27Al", "quadrupole_coupling_size_MHz": 6.02, "highest_NQR_line_MHz": 1.69}, "Al2": {"Vzz_1e21_V_per_m2": -1.26, "asymmetry": 0.85, "Vzz_axis": "towards a neighbouring Ag", "isotope": "27Al", "quadrupole_coupling_size_MHz": 4.45, "highest_NQR_line_MHz": 1.21}, "Al3": {"Vzz_1e21_V_per_m2": -1.11, "asymmetry": 0.67, "Vzz_axis": "at 37° to its shortest bond (to Ag)", "isotope": "27Al", "quadrupole_coupling_size_MHz": 3.92, "highest_NQR_line_MHz": 1.09}}}, "structure": {"cell": {"a": 10.453, "b": 6.837, "c": 7.24, "beta": 111.46}, "sites": [["Ca", "4i", 0.1686, 0, 0.7911], ["Ag", "4i", 0.3957, 0, 0.2103], ["Al", "4g", 0, 0.2868, 0], ["Al", "4i", 0.1642, 0, 0.2516], ["Al", "8j", 0.113, 0.3038, 0.4423]], "relaxed_in": "r²SCAN", "starting_structure": "a calculated one from the Alexandria database"}, "ground_state": {"method": "r²SCAN", "program": "dft", "energy_above_hull_meV_per_atom": 101, "magnetic_order": "none"}, "notes_on_the_results": {"notes": ["By Löwdin's projections, Al1's p orbital along the axis of Vzz holds 0.91 electrons, and the two across it 0.69 each on average; Al2's p orbital along the axis of Vzz holds 0.86 electrons, and the two across it 0.73 each on average; Al3's p orbital along the axis of Vzz holds 0.80 electrons, and the two across it 0.77 each on average. These counts move charge from anions to cations, so they compare only between sites with like neighbours, and to about 0.03 electron. In our tests such counts followed large changes of a gradient, but not always those of about 10%.", "At Ca and Ag, a coarser mesh of k-points may change the gradient by up to a quarter, or by 0.04 × 10²¹ V/m² where it is small.", "Where the asymmetry is near 1, Vzz's sign and axis say little."]}, "run_times": {"this_property": ["r²SCAN single point with electric field gradients, 2 runs (12 atoms): 10 s (384 k-points) and 24 s (800 k-points) on 16 vCPUs (Intel Xeon).", "r²SCAN single point (12 atoms, 384 k-points): 14 s on 16 vCPUs (Intel Xeon).", "Together these used 13 vCPU-minutes."]}}